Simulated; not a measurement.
{"formula": "HoAl3(BO3)4", "space_group": "R32", "property": "point defect", "of": {"defect": "interstitial H"}, "method": {"name": "HSE06 supercell at one k-point, with the atoms held where r²SCAN left them after a search in PBEsol, and corrected for its size", "program": "VASP 6.6.1, with our DFT code for the band gap and the permittivities, and pydefect 0.10.1 for the correction", "known_error": "Hydrogen's levels were 0.09 eV from measured ones on average in eight semiconductors, though in wide gaps it came out deep where a shallow state is also seen."}, "notes": ["Charges from +1 to −3 were calculated, in a supercell of 120 atoms whose images lie 11.0 Å apart. There, at one mean-value k-point, away from Γ, VASP relaxed 17 defect structures with PBEsol, and then, with r²SCAN, the best at each charge that the defect held. A relaxation stops, often at its first step in the second functional, once it is predicted to gain under 4 meV more in the first or 8 meV in the second, and that gain is counted. One that runs out of steps may have up to 50 meV left. The size correction (after Kumagai and Oba) uses a static permittivity of 9.7 to 11.0 by axis.", "The study in r²SCAN has these doubts. A charge more negative than −1 would be unusual for this defect, and isn't counted. Its last electrons may be trapped on the host's atoms beside it. Whether a charge more negative than −1 is stable isn't known, since that turns on an energy that this method can't give. The hybrid ran only on its structures, so a level beside a charge of −2 isn't settled here either.", "Only its likeliest places were calculated, so a lower one may have been missed. Only the nearest neighbours are listed, so longer bonds may be left out.", "The remaining notes are on the crystal's structure and ground state.", "Ho is calculated as trivalent, with its 4f electrons held in the core, so their moment and levels are left out. Its PAW file is pslibrary's, regenerated with an added f projector that was set by agreement with VASP.", "The gap in r²SCAN is usually too narrow, but the 4f levels that are left out, above all Pr's and Tb's, can really lie inside a wide gap, and make the real one narrower still."], "caution": "Some of these results are doubtful; see the notes after them.", "structure": {"cell": {"a": 9.276, "c": 7.208}, "sites": [["Ho", "3a", 0, 0, 0], ["Al", "9d", 0.5556, 0, 0], ["B", "3b", 0, 0, 0.5], ["B", "9e", 0.4433, 0, 0.5], ["O", "9e", 0.5916, 0, 0.5], ["O", "9e", 0.8512, 0, 0.5], ["O", "18f", 0.033, 0.2164, 0.1872]], "relaxed_in": "r²SCAN", "starting_structure": "a measured one from the Crystallography Open Database"}, "values": {"host_band_gap_eV": 7.53, "stable_charges": [1, -1], "further_charges_may_be_stable": true, "transition_levels": [{"charges": "+1/-1", "above_valence_band_eV": 4.56, "below_conduction_band_eV": 2.97}]}, "ground_state": {"method": "r²SCAN", "program": "our DFT code", "energy_above_hull_meV_per_atom": 0, "magnetic_order_without_4f_moments": "none"}, "notes_on_the_results": {"notes": ["VASP then ran HSE06 on five of the defect's structures and on the perfect cell, with the atoms held. Those are the states that were stable in r²SCAN or might become so, and the hybrid hasn't tested any other charge. The valence-band top is the perfect cell's highest level, moved by r²SCAN's step from its k-point to the true top, and the gap of 7.5 eV is HSE06's by our DFT code. The 4f electrons of Ho are held in the core, so any band edge, level or trapping that they would bring is left out.", "As the Fermi level rises through the gap, the defect's charge seems to go from +1 to −1, then −2, then −3. (+1/−1) lies 4.56 eV above the valence-band top and 2.97 eV below the conduction-band bottom. It takes more than one electron at once (negative U), and there the charge 0 lies 1.32 eV higher. (−1/−2) isn't settled, and came out 6.86 eV above the valence-band top and 0.66 eV below the conduction-band bottom. (−2/−3) isn't settled, and came out 7.31 eV above the valence-band top and 0.21 eV below the conduction-band bottom.", "Counting from the valence-band top, the study from r²SCAN's energies, in the same gap, has (+1/−1) at 4.57 eV; (−1/−2) at 6.83 eV; (−2/−3) at 7.43 eV. Not all of that study's levels are settled.", "At a charge of +1, it has 1 O at 1.02 Å. At a charge of −1, it has 1 B at 1.18 Å, and one O atom has moved 0.7 Å away from it. At a charge of −2, with one unpaired electron and 75% of the atoms' spin on one Ho and one B, it has 1 B at 1.18 Å, and one O atom has moved 0.7 Å away from it. At a charge of −3, it has 1 B at 1.18 Å, and one O atom has moved 0.7 Å away from it.", "That near the conduction-band bottom, and at so high a charge, (−2/−3) may not lie in the gap at all, given the error of the correction for the cell's size.", "HSE06 often makes so wide a gap too narrow, by a few tenths of an eV or, in the widest, by over 2 eV, so levels may lie further from one edge or both than is given, and one just inside the true gap may be missed."]}, "run_times": {"this_property": ["Our DFT code, r²SCAN single point (20 atoms, 4×4×4 k-mesh): 17 s on 4 vCPUs (Intel Xeon).", "Our DFT code, HSE06 single point with band energies (20 atoms, 28 k-points, bands at 4 k-points): 47 s on 16 vCPUs (Intel Xeon).", "Our DFT code, r²SCAN single point with band energies (20 atoms, 100 k-points, bands at 4 k-points): 16 s on 4 vCPUs (Intel Xeon).", "Our DFT code, r²SCAN DFPT Γ-point phonons, permittivity and Born charges with their ground state (20 atoms, 4×4×4 k-mesh): 4.5 min on 16 vCPUs (AMD EPYC).", "pydefect, finite-size charge corrections, 23 runs: 2 to 3 s each on 4 vCPUs, summing to 53 s.", "Its runs, timed or not, include those on the perfect crystal, and the semilocal search for the defect's structures."]}}